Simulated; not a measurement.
{"formula": "Mg2TaPd9", "space_group": "P4/mmm", "property": "Bader charges", "method": {"name": "r²SCAN, with Bader's analysis of the density", "program": "our DFT code", "known_error": "In our tests on over 100 crystals, our DFT code's and VASP's mean charges of an element differed by 0.01 e in the median, and by about 0.3 e at most, in perchlorates, where our DFT code's match a calculation with all the electrons."}, "notes": ["Sites are numbered by element in the order of the structure's list, and are given only where an element's atoms differ by 0.05 e or more.", "A Bader charge is not an oxidation state: in a salt it's usually smaller, and in an alloy it also counts how the atoms share the space.", "Our own script averages the atoms' charges, and gives any maximum of the density on a bond between two like atoms of a non-metal or metalloid to those atoms.", "Electrons between the atoms, as in an electride, count as an atom's unless the density has a maximum there.", "The values leave out spin–orbit coupling."], "values": {"mean_charges_e": {"Mg": 1.61, "Ta": 1.66, "Pd": -0.54}, "charges_of_unlike_sites_e": {"Pd1": -0.45, "Pd2": -0.57, "Pd3": -0.61, "Pd4": -0.52}, "mean_basin_volumes_Å3": {"Mg": 5.5, "Ta": 12.6, "Pd": 17.7}}, "structure": {"cell": {"a": 3.929, "c": 11.831}, "sites": [["Mg", "2g", 0, 0, 0.3362], ["Ta", "1a", 0, 0, 0], ["Pd", "1c", 0.5, 0.5, 0], ["Pd", "2e", 0, 0.5, 0.5], ["Pd", "2h", 0.5, 0.5, 0.3292], ["Pd", "4i", 0, 0.5, 0.1608]], "relaxed_in": "r²SCAN", "starting_structure": "a calculated one from the Alexandria database"}, "ground_state": {"method": "r²SCAN", "program": "our DFT code", "energy_above_hull_meV_per_atom": 20, "magnetic_order": "none"}, "run_times": {"this_property": ["Our DFT code, r²SCAN single point with Bader charges (12 atoms, 486 k-points): 25 s on 4 vCPUs (AMD EPYC)."]}}